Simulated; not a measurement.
{"formula": "Na2Ti3O7", "space_group": "P2_1/m", "property": "the optical frequencies, with the atoms that move in each", "method": {"name": "lattice dynamics at Γ, starting from the crystal as relaxed in AM05", "program": "VASP 6.6.1", "run_in": "AM05", "as_run": ["VASP calculated the vibrations at Γ from displacements in AM05, for the relaxed crystal."], "in_general": "The harmonic frequencies at the zone centre of the primitive cell are calculated in the ground state's own method and magnetic order, for a metal or an insulator. They leave out the longitudinal shift, anharmonicity and the rest of the zone, so they can't show that a crystal is stable. Against 15 or more crystals' measurements, r²SCAN's and HSE06's highest frequency was typically 2 or 3% off, more if soft. Our DFT code gives the force constants, or VASP the forces on displaced atoms, from which our own scripts take them. The scripts impose the crystal's symmetry and the acoustic sum rule, and find the modes."}, "notes": ["VASP calculated the vibrations at Γ from displacements in AM05, for the relaxed crystal."], "structure": {"cell": {"a": 8.59, "b": 3.788, "c": 9.131, "beta": 101.69}, "sites": [["Na", "2e", -0.0009, 0.25, 0.1588], ["Na", "2e", 0.1807, 0.25, 0.5861], ["Ti", "2e", 0.5308, 0.25, 0.2794], ["Ti", "2e", 0.6454, 0.25, 0.9844], ["Ti", "2e", 0.7468, 0.25, 0.6761], ["O", "2e", 0.3051, 0.25, 0.3172], ["O", "2e", 0.4152, 0.25, 0.0434], ["O", "2e", 0.5145, 0.25, 0.7539], ["O", "2e", 0.648, 0.25, 0.4621], ["O", "2e", 0.7172, 0.25, 0.1868], ["O", "2e", 0.8225, 0.25, 0.9079], ["O", "2e", 0.9407, 0.25, 0.6523]], "relaxed_in": "AM05", "starting_structure": "a measured one from the Crystallography Open Database"}, "values": {"lowest_optical_vibration_at_Γ_in_cm⁻¹": 69, "highest_vibration_at_Γ_without_the_longitudinal_shift_in_cm⁻¹": 885}, "notes_on_the_results": {"notes": ["Optical vibrations at Γ in cm⁻¹, each with the element that has the largest share of its kinetic energy: 69 (87% Na), 70 (91% Na), 97 (39% Na), 106 (59% Ti), 111 (58% Na), 112 (90% Na), 113 (76% Na), 114 (80% Na), 133 (68% Na), 146 (38% Na), 148 (65% Na), 149 (51% O), 150 (53% O), 164 (75% Ti), 164 (37% Na), 183 (71% Na), 184 (70% Ti), 185 (66% Ti), 187 (46% Na), 207 (63% Na), 211 (82% O), 214 (88% O), 217 (35% O), 219 (45% Na), 225 (58% O), 243 (65% O), 244 (72% O), 245 (41% O), 248 (66% O), 265 (67% O), 270 (44% Ti), 270 (53% Ti), 273 (78% O), 276 (52% O), 278 (77% O), 284 (70% O), 288 (76% O), 299 (59% O), 304 (58% O), 307 (82% O), 319 (72% O), 330 (50% O), 338 (87% O), 370 (83% O), 371 (80% O), 382 (94% O), 395 (72% O), 412 (89% O), 430 (90% O), 446 (91% O), 446 (95% O), 465 (85% O), 465 (91% O), 479 (84% O), 490 (94% O), 534 (78% O), 545 (74% O), 550 (97% O), 560 (72% O), 591 (98% O), 617 (99% O), 651 (67% O), 668 (69% O), 701 (89% O), 723 (89% O), 797 (78% O), 820 (80% O), 864 (77% O), 885 (82% O). In a polar crystal these are the transverse frequencies.", "Each element's frequency in cm⁻¹, if one of its atoms moved in every primitive cell, all in step, with the other atoms held, as a root mean square over sites and directions: Na 160, Ti 342 and O 452. That leaves out the forces between an atom and its own copies, the nearest 3.8 Å away, so an atom that moved alone could be far faster. The root mean square of all the frequencies at Γ, with the three acoustic ones as zero, is 391 cm⁻¹."]}, "run_times": {"this_calculation": ["VASP, AM05 forces in one displaced cell for Γ phonons, 48 runs (24 atoms, 36 k-points): 2.1 to 9.1 min each on 16 vCPUs, summing to 3.7 h."]}}